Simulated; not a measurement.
{"formula": "Zr6Sn2P", "space_group": "P-62m", "property": "relaxed structure and formation energy", "method": {"name": "r²SCAN", "program": "dft", "known_error": "On alloys and other crystals with few anions or none in our tests, it missed measured formation enthalpies by 0.05 eV per atom and volumes by 1.5% on average. Its competing phases and elements may have used any of our builds. Put on one zero, their energies agreed within 0.13 meV per atom in nine of ten, but about one magnetic run in fifty ended in another state."}, "notes": ["A learned potential took the relaxation's first steps, and DFT finished it. No distortion of lower symmetry was looked for, except any that an order of spins or orbitals brings, so the crystal may be unstable against one.", "The values with spin–orbit coupling rest on a further run, with no atom moved. All the others leave it out.", "The hull is built from a list of measured and predicted phases of these elements, in the same method. Most of those were relaxed by a learned potential and then loosely by DFT, which in a few left the potential's cell as it was.", "In our tests the cohesive energies of 22 transition metals missed by 0.4 eV per atom on average, and a compound carries its elements' errors in proportion.", "The states at the Fermi level are averaged over about 0.1 eV.", "A label such as Zr1 counts that element's sites, in the structure's order.", "Our list of phases has no other structure of this formula, so none was compared.", "r²SCAN puts grey tin, the reference for Sn, about 0.1 eV per atom too far below white tin, the metal (against the real difference in Mehl et al., arXiv:2010.07168). So a metal's formation energy can be about 0.1 eV too high for each Sn atom, as our fit to measured intermetallics also finds, with a wide scatter. That changes its energy above the hull only where elemental Sn is a competing phase."], "values": {"formation_energy_eV_per_atom": -0.813, "energy_above_hull_meV_per_atom": 0, "cohesive_energy_eV_per_atom": 5.71, "band_gap_eV": 0.0, "states_at_fermi_level_per_eV_per_atom": 0.32, "unenhanced_sommerfeld_coefficient_mJ_per_K2_per_mol_of_atoms": 0.74, "density_g_per_cm3": 7.01, "volume_Å3_per_atom": 21.47, "magnetic_order": "none", "formation_energy_with_spin_orbit_eV_per_atom": -0.815, "band_gap_with_spin_orbit_eV": 0.0, "states_at_fermi_level_with_spin_orbit_per_eV_per_atom": 0.32, "dimensions_of_bonding": 3, "is_polar": false, "nearest_neighbours_Å": {"Zr–P": 2.66, "Zr–Sn": 2.95}, "neighbours": {"Zr1": "2 P at 2.66 Å (93° apart), 2 Sn at 2.95 Å and 8 Zr (2 at 3.19, 4 at 3.23 and 2 at 3.41 Å)", "Zr2": "1 P at 2.96 Å, 4 Sn at 3.04 Å and 6 Zr (4 at 3.23 and 2 at 3.41 Å)", "Sn": "9 Zr (3 at 2.95 and 6 at 3.04 Å)", "P": "9 Zr (6 at 2.66 and 3 at 2.96 Å) [PZr₉ tricapped trigonal prism]"}, "shortest_distances_of_other_pairs_Å": {"Sn–Sn": 3.85}, "lowest_mixture_of_other_formulas": [{"formula": "Zr5Sn3", "space_group": "P6_3/mcm", "share_of_atoms": 0.556, "formation_energy_eV_per_atom": -0.633, "structure_is_from": "the Materials Project"}, {"formula": "Zr3P", "space_group": "P4_2/n", "share_of_atoms": 0.333, "formation_energy_eV_per_atom": -0.944, "structure_is_from": "the Materials Project"}, {"formula": "Zr5SnP2", "space_group": "I4/mcm", "share_of_atoms": 0.111, "formation_energy_eV_per_atom": -1.103, "structure_is_by_analogy": true}], "energy_above_that_mixture_meV_per_atom": -24}, "structure": {"cell": {"a": 7.609, "c": 3.853}, "sites": [["Zr", "3f", 0.2419, 0, 0], ["Zr", "3g", 0.6111, 0, 0.5], ["Sn", "2c", "1/3", "2/3", 0], ["P", "1b", 0, 0, 0.5]], "relaxed_in": "r²SCAN", "before_relaxation": {"source": "a guess, made by putting other elements into another crystal's structure, and relaxing or resizing it with learned potentials", "space_group": "P-62m", "cell": {"a": 7.626, "c": 3.87}, "sites": [["Zr", "3f", 0.2388, 0, 0], ["Zr", "3g", 0.6164, 0, 0.5], ["Sn", "2c", "1/3", "2/3", 0], ["P", "1b", 0, 0, 0.5]]}}, "notes_on_the_results": {"notes": ["The formation energy is relative to ω-Zr (lower in r²SCAN than its usual form), grey Sn and black P (measured enthalpies usually start from red P or else from white P, which lies higher).", "The relaxed crystal is itself among the listed phases, one built by analogy with a form of Ti₆Sn₂P.", "No lower state came from starting with parallel spins."]}, "run_times": {"relaxation_and_ground_state": ["The learned potential PET-MAD, first guess at the structure, which DFT may not use (9 atoms): 22 s on 4 vCPUs (AMD EPYC).", "r²SCAN single point, 5 runs (9 atoms): from 7 s (225 k-points, light settings) to 19 s (637 k-points) on 4 vCPUs (AMD EPYC), summing to 65 s.", "r²SCAN relaxation (9 atoms, 250 k-points, 6 steps): 26 s on 4 vCPUs (AMD EPYC).", "r²SCAN single point with band energies (9 atoms, 250 k-points, bands at 128 k-points): 10 s on 16 vCPUs (AMD EPYC).", "r²SCAN single point with density of states (9 atoms, 128 k-points, 1,024-point k-mesh for the density of states): 20 s on 4 vCPUs (AMD EPYC).", "r²SCAN+SOC single point with density of states (9 atoms, 128 k-points, 1,024-point k-mesh for the density of states): 23 s on 16 vCPUs (AMD EPYC).", "Together these used 18 vCPU-minutes."]}}